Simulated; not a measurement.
{"material": "amorphous Al₅₀Si₂₄Zr₁₄Hf₁₂ oxynitride with 9% N", "family": "amorphous high-κ oxides", "design": {"base": "Al", "second": "Hf", "second_percent": 12, "third": "Zr", "third_percent": 14, "fourth": "Si", "fourth_percent": 24, "nitrogen": 9}, "nominal_atomic_percent": {"Al": 18.69, "Hf": 4.49, "N": 5.64, "O": 56.98, "Si": 8.97, "Zr": 5.23}, "method": "One cell of this glass, which learned potentials quenched from the melt and DFT then relaxed. One cell's values scatter about the glass's. Springs kept the hot anions from pairing. So fast a quench leaves more disorder than a real glass has, and the composition may really crystallise or unmix. VASP then calculated the cells in r²SCAN+rVV10 at one k-point, without spin. A cell counts as relaxed if no force is over 0.15 eV/Å. A learned potential proposes how the ions follow a strain or a field, and directions in which it slides are pinned. That can leave one cell's modulus a fifth too high. The moduli are Voigt's averages, an upper bound. Neighbours are counted within 1.32 times the cation's usual distance to its three nearest anions, and their means are over the cations. The mean bond length averages each kind of bond's median. The formation energy is from the elements' crystals and molecules, whose runs had their own cutoff and k-meshes, with no correction. The electrons' responses are plain r²SCAN's. The spectrum is of independent electrons on a finer mesh, with the empty bands raised by HSE06's shift. Tauc's line is fitted where α is 30,000 to 200,000 per cm, and no gap is given where it ends well below the cells' lowest transitions. The index is at 633 nm, from ε∞ in a finite field, with that spectrum's dispersion.", "check_against_measurements": {"summary": "Against measurements on dense films and bulk glasses of oxides and oxynitrides, this method's mean error, and its root-mean-square error in a change, were: density 1% low and 5% (45 cases); Young's modulus 18% low and 21% (29 cases); index 1% high and 3% (34 cases); dielectric constant κ 3% low and 37% (76 cases); Tauc gap 13% low and 23% (31 cases, and 1 with no value). Over amorphous materials of all sorts, they were 1% high and 2% for 50 bond lengths, and 1% high and 13% for 53 coordination numbers. No formation energy or thermal conductivity was compared.", "properties": {"density": {"bar": "met", "least_change_taken_as_resolved": "12%"}, "Young's modulus": {"bar": "missed, with an error in a change of 21% (23% among films), against a bar of 11% and 64% for predicting no change", "least_change_taken_as_resolved": "26%"}, "refractive index": {"bar": "missed, with an error in a change of 4.1% among films, against a bar of 3.5% and 19% for predicting no change", "least_change_taken_as_resolved": "7%"}, "dielectric constant κ": {"bar": "missed, with an error in a change of 37% (45% among films), against a bar of 15% and 90% for predicting no change", "least_change_taken_as_resolved": "57%"}, "Tauc gap": {"bar": "missed, with an error in a change of 23%, against a bar of 9% and 39% for predicting no change", "least_change_taken_as_resolved": "26%"}, "mean bond length": {"bar": "missed, with an error in a change of 2.7% among films, against a bar of 2% and 22% for predicting no change", "least_change_taken_as_resolved": "4%"}, "mean coordination number": {"bar": "missed, with an error in a change of 13% (15% among films), against a bar of 10% and 69% for predicting no change", "least_change_taken_as_resolved": "17%"}}}, "atoms_in_the_cell": {"Al": 18, "Hf": 5, "N": 6, "O": 56, "Si": 9, "Zr": 5}, "density_g_per_cm3": 4.396, "youngs_modulus_gpa": 126.956, "mean_coordination": 4.838, "mean_bond_length_angstrom": 1.891, "formation_energy_ev_per_atom": -3.036, "bulk_modulus_gpa": 102.118, "shear_modulus_gpa": 49.101, "failures": [], "structure_from_the_learned_potential": {"cubic_cell_side_angstrom": 10.533, "positions_angstrom": {"Al": [[10.06, 9.37, 6.308], [1.854, 1.289, 6.58], [2.13, 10.518, 1.708], [4.64, 5.288, 8.151], [2.672, 3.427, 8.681], [3.948, 10.037, 4.598], [7.916, 9.903, 1.371], [6.905, 3.637, 6.566], [7.902, 7.713, 4.139], [7.905, 2.46, 9.134], [4.119, 6.738, 0.302], [4.026, 5.299, 2.877], [3.105, 4.994, 5.85], [5.568, 3.122, 10.177], [0.857, 1.422, 9.405], [0.629, 5.915, 4.269], [9.415, 10.154, 9.154], [1.968, 3.133, 3.939]], "Hf": [[10.327, 3.497, 6.851], [4.831, 1.129, 7.388], [7.654, 5.891, 8.683], [9.152, 2.339, 3.325], [7.08, 9.176, 6.627]], "N": [[8.756, 0.84, 1.943], [8.099, 6.46, 0.05], [0.682, 0.076, 5.747], [3.88, 8.532, 10.099], [5.686, 2.423, 6.098], [9.381, 1.457, 9.75]], "O": [[5.894, 10.49, 5.46], [6.28, 4.7, 7.827], [8.665, 8.849, 5.282], [6.422, 7.706, 5.308], [4.177, 4.033, 9.579], [5.745, 9.919, 8.085], [3.025, 5.713, 1.351], [5.362, 4.783, 1.876], [7.469, 6.24, 3.274], [9.798, 7.788, 1.66], [2.893, 2.775, 2.366], [5.534, 7.364, 1.322], [7.339, 8.802, 2.765], [2.972, 1.673, 8.166], [3.934, 8.601, 5.608], [5.419, 2.363, 1.169], [2.36, 6.708, 8.906], [9.341, 5.442, 7.727], [0.415, 8.045, 6.943], [1.12, 4.317, 8.115], [6.159, 1.942, 8.946], [1.649, 8.829, 1.271], [7.556, 1.689, 4.288], [0.068, 9.638, 3.211], [0.748, 10.145, 9.063], [10.171, 2.969, 1.45], [1.604, 2.868, 5.679], [0.609, 1.709, 3.592], [8.269, 4.096, 2.85], [0.491, 1.838, 7.701], [0.986, 4.482, 3.223], [9.504, 3.779, 4.953], [7.223, 4.818, 5.363], [4.479, 6.636, 3.857], [5.272, 6.422, 9.452], [0.134, 5.565, 0.578], [3.628, 0.581, 1.221], [8.813, 9.947, 7.514], [6.144, 9.791, 0.924], [10.465, 7.573, 9.579], [4.878, 1.42, 3.577], [9.438, 6.292, 4.515], [4.697, 9.272, 3.174], [7.1, 7.708, 8.045], [1.428, 5.66, 5.834], [2.407, 10.452, 3.519], [7.276, 3.859, 10.212], [3.517, 4.173, 7.303], [1.681, 2.904, 10.118], [0.822, 0.783, 0.785], [3.365, 4.328, 4.255], [8.356, 2.989, 7.488], [1.268, 7.263, 3.405], [3.425, 0.646, 5.926], [4.384, 6.204, 6.436], [8.317, 9.385, 10.266]], "Si": [[9.706, 6.857, 0.306], [0.588, 8.301, 2.44], [0.895, 0.174, 4.145], [9.84, 1.482, 0.861], [4.785, 7.303, 5.264], [8.366, 5.021, 4.277], [5.756, 8.755, 2.165], [6.049, 1.476, 4.762], [4.244, 1.804, 2.063]], "Zr": [[1.378, 4.204, 1.164], [0.692, 6.361, 7.819], [5.883, 8.616, 9.686], [1.932, 8.53, 9.673], [7.156, 5.267, 1.52]]}}, "structure_relaxed_by_dft": {"cubic_cell_side_angstrom": 10.503, "positions_angstrom": {"Al": [[10.09, 9.293, 6.327], [1.868, 1.301, 6.577], [2.138, 10.493, 1.734], [4.656, 5.242, 8.061], [2.706, 3.4, 8.7], [3.961, 9.998, 4.617], [7.85, 9.883, 1.383], [6.916, 3.591, 6.533], [7.876, 7.686, 4.127], [7.912, 2.476, 9.102], [3.88, 6.711, 0.068], [3.98, 5.339, 2.819], [3.003, 4.84, 5.847], [5.571, 3.135, 10.171], [0.853, 1.459, 9.342], [0.588, 5.865, 4.277], [9.384, 10.131, 9.131], [1.963, 3.12, 3.878]], "Hf": [[10.368, 3.606, 6.802], [4.833, 1.083, 7.424], [7.66, 5.832, 8.65], [9.131, 2.364, 3.304], [7.083, 9.124, 6.61]], "N": [[8.722, 0.833, 1.953], [7.995, 6.553, 0.029], [0.694, 0.078, 5.764], [3.882, 8.636, 9.93], [5.703, 2.355, 6.117], [9.368, 1.467, 9.718]], "O": [[5.875, 10.409, 5.401], [6.285, 4.677, 7.769], [8.69, 8.777, 5.281], [6.398, 7.654, 5.314], [4.185, 4.041, 9.574], [5.817, 9.888, 8.073], [2.958, 5.705, 1.327], [5.297, 4.721, 1.853], [7.379, 6.224, 3.262], [9.785, 7.753, 1.69], [2.885, 2.755, 2.335], [5.407, 7.341, 1.226], [7.279, 8.744, 2.746], [2.949, 1.631, 8.199], [3.909, 8.55, 5.617], [5.452, 2.318, 1.162], [2.389, 6.628, 9.248], [9.393, 5.473, 7.723], [0.572, 8.021, 7.001], [1.201, 4.354, 8.155], [6.163, 1.97, 8.924], [1.686, 8.787, 1.295], [7.556, 1.691, 4.286], [0.103, 9.608, 3.213], [0.728, 10.177, 8.976], [10.148, 2.938, 1.448], [1.69, 2.901, 5.647], [0.612, 1.719, 3.603], [8.228, 4.103, 2.79], [0.506, 1.936, 7.654], [0.94, 4.463, 3.191], [9.481, 3.807, 4.92], [7.172, 4.765, 5.313], [4.505, 6.645, 3.797], [5.213, 6.415, 9.347], [0.026, 5.537, 0.495], [3.628, 0.571, 1.213], [8.819, 9.883, 7.493], [6.099, 9.748, 0.916], [10.408, 7.625, 9.57], [4.871, 1.428, 3.573], [9.37, 6.292, 4.452], [4.653, 9.251, 3.161], [7.119, 7.639, 7.997], [1.303, 5.529, 5.876], [2.422, 10.446, 3.544], [7.272, 3.904, 10.159], [3.552, 4.069, 7.284], [1.68, 2.893, 10.111], [0.822, 0.739, 0.783], [3.309, 4.373, 4.195], [8.386, 3.045, 7.474], [1.277, 7.217, 3.444], [3.436, 0.628, 5.956], [4.287, 6.128, 6.386], [8.288, 9.378, 10.251]], "Si": [[9.621, 6.891, 0.301], [0.618, 8.26, 2.458], [0.904, 0.181, 4.163], [9.812, 1.446, 0.862], [4.756, 7.248, 5.245], [8.301, 5.012, 4.22], [5.679, 8.694, 2.136], [6.046, 1.445, 4.756], [4.249, 1.796, 2.052]], "Zr": [[1.332, 4.228, 1.133], [0.746, 6.358, 7.977], [5.937, 8.514, 9.671], [1.956, 8.646, 9.648], [7.059, 5.309, 1.497]]}}, "run_times": ["melt and quench on the learned potential PET-MAD-S 1.6 (with VASP's single points, to correct its pressure), 6 runs (99 to 104 atoms): 2,924 to 10,960 s each on 4 vCPUs (AMD EPYC, Intel Xeon).", "r²SCAN+rVV10 relaxation in VASP, 6 runs (99 to 104 atoms): 203 to 682 s each on 16 vCPUs (AMD EPYC, Intel Xeon).", "r²SCAN response to a field in VASP, 4 runs (99 to 104 atoms): 760 to 1,823 s each on 16 vCPUs (AMD EPYC, Intel Xeon).", "r²SCAN+rVV10 force constants in VASP, 4 runs (99 to 104 atoms): 438 to 741 s each on 16 vCPUs (AMD EPYC).", "r²SCAN+rVV10 elastic constants in VASP, 6 runs (99 to 104 atoms): 614 to 1,109 s each on 16 vCPUs (AMD EPYC, Intel Xeon).", "HSE06 levels in VASP, 4 runs (99 to 104 atoms): 147 to 191 s each on 16 vCPUs (AMD EPYC).", "r²SCAN optical spectrum in VASP, 4 runs (99 to 104 atoms): 413 to 859 s each on 16 vCPUs (AMD EPYC, Intel Xeon)."]}